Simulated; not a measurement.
{"material": "VPt₂ on GaN(000-1)", "family": "contacts to nitride semiconductors", "design": {"semiconductor": "GaN", "face": "(000-1)", "contact": "VPt2"}, "name": "VPt₂ on GaN(000-1)", "semiconductor": "GaN", "semiconductor_face": "(000-1)", "contact": "VPt2", "contact_structure": "relaxed from COD 1538092", "contact_space_group": "Immm", "spin": "none, so any magnetic order is left out", "terminating_element": null, "segregated_element": null, "method": "Periodic cells of alternating semiconductor and contact, each with two interfaces and its own orientation of the contact, which takes the strain. The learned potential PET-MAD chose each cell's endings and arrangement. Our DFT code then relaxed all but the semiconductor's middle in r²SCAN (PAW, 480 eV). A barrier joins r²SCAN's Fermi level to the bulk's HSE06 band edges through the electrostatic potential in that middle, with spin–orbit coupling in the valence edge. It is the named face's, and the interface energy is the mean of that face's and the opposite one's. The interface energy is against the bulk semiconductor and the strained contact, whose strain energy is the learned potential's, at the chemical potentials given, which are in the middle of any range that is left free, and against the pure element for any added atoms. That with no reservoir has each cell at the potentials that favour it least, of those that the two crystals allow. A relaxation has settled once its forces are under 0.12 eV/Å and the next step promises under 0.03 eV, or once they are under 0.35 eV/Å and two steps have gained under 0.03 eV.", "check_against_measurements": {"summary": "This method failed its comparison with measurements on such contacts. Against published electron barriers of 13 contacts on GaN and AlN, it was 1.16 eV off (root mean square), though studies of n-type and p-type layers differ by more than that among themselves. Within one study, the difference between two contacts was 1.00 eV off, which is worse than the 0.42 eV of predicting none. AlGaN₂, BN, most compounds and interface energies are unchecked. That comparison came before the search was made to favour stoichiometric faces, and a rerun of most of its cases was still worse than predicting none. The calculated gaps of GaN and AlN are 3.15 and 5.61 eV, against a measured 3.43 (Liu et al., MRS Proceedings) and 6.02 (Physical Review B 82, 075208, 2010). So these values are this method's, and aren't known to be a real contact's.", "properties": {}}, "notes": ["on this polar face the barrier is rough, as the potential's slope in the semiconductor's middle is followed in a straight line to the face", "every interface is clean and at 0 K; the search lets the outer 3 to 4 Å of each crystal mix, which for a reactive metal can take up most or all of the contact, as that may be only 11 Å thick", "the search is short and can miss the lowest arrangement, and the barriers have no image lowering or band bending", "the k-mesh is shifted to leave out the zone's centre, so states at a band's very edge aren't sampled; a negative barrier means that the Fermi level lies in the band, and its size is rough", "VASP supplied the band edges' small steps from the k-mesh to the true extrema, and the spin–orbit shift", "in choosing the cells, any more or less N than a stoichiometric face has was priced at whichever end of the semiconductor's range of chemical potentials favours it least", "the search could add or remove outer atoms, so the element that meets the contact needn't be the one that usually ends this face"], "electron_barrier_eV": 0.63, "hole_barrier_eV": 2.52, "hse06_band_gap_eV": 3.15, "interface_energy_J_per_m2": 1.66, "interface_energy_with_no_reservoir_J_per_m2": 1.86, "values_are": "means over the cells", "cells_without_a_result": 0, "barrier_standard_error_eV": 0.19, "barrier_standard_error_is": "from the 0.27 eV by which such a contact's cells usually scatter", "chemical_potentials_against_the_elements_eV": {"Ga": -0.65, "N": -0.65, "V": -0.9, "Pt": -0.45}, "cells": [{"contact_face": "(001)", "contact_strains_percent": [1.5, -2.0], "area_angstrom2": 61.6, "formula": "Ga63N63Pt32V18", "electron_barrier_eV": 0.6, "hole_barrier_eV": 2.55, "interface_energy_J_per_m2": 1.71, "rough_electron_barrier_at_the_opposite_face_eV": 1.55, "k_mesh": [6, 2, 1], "largest_force_eV_per_angstrom": 0.07, "relaxation_settled": true, "thickest_mixed_layer_angstrom": 0.0, "contact_atoms": 50, "contact_atoms_over_3.6_angstrom_from_the_semiconductors": 30, "structure_from_the_learned_potential": {"lattice_angstrom": [[4.783, 2.761, 0.0], [-7.971, 8.284, 0.0], [-1.958, 3.614, 35.693]], "species": ["V", "V", "V", "V", "V", "V", "Pt", "Pt", "Pt", "Pt", "Pt", "Pt", "Pt", "Pt", "Ga", "Ga", "Ga", "Ga", "Ga", "Ga", "Ga", "N", "N", "N", "N", "N", "N", "N", "Ga", "Ga", "Ga", "Ga", "Ga", "Ga", "Ga", "N", "N", "N", "N", "N", "N", "N", "Ga", "Ga", "Ga", "Ga", "Ga", "Ga", "Ga", "N", "N", "N", "N", "N", "N", "N", "Ga", "Ga", "Ga", "Ga", "Ga", "Ga", "Ga", "N", "N", "N", "N", "N", "N", "N", "Ga", "Ga", "Ga", "Ga", "Ga", "Ga", "Ga", "N", "N", "N", "N", "N", "N", "N", "Ga", "Ga", "Ga", "Ga", "Ga", "Ga", "Ga", "N", "N", "N", "N", "N", "N", "N", "Ga", "Ga", "Ga", "Ga", "Ga", "Ga", "Ga", "N", "N", "N", "N", "N", "N", "N", "Ga", "Ga", "Ga", "Ga", "Ga", "Ga", "Ga", "N", "N", "N", "N", "N", "N", "N", "Ga", "Ga", "Ga", "Ga", "Ga", "Ga", "Ga", "N", "N", "N", "N", "N", "N", "N", "V", "V", "V", "V", "V", "V", "Pt", "Pt", "Pt", "Pt", "Pt", "Pt", "Pt", "Pt", "Pt", "Pt", "Pt", "Pt", "V", "V", "V", "V", "V", "V", "Pt", "Pt", "Pt", "Pt", "Pt", "Pt", "Pt", "Pt", "Pt", "Pt", "Pt", "Pt"], "cartesian_positions_angstrom": [[-5.018, 6.356, -14.943], [-2.604, 7.711, -14.937], [0.964, 1.501, -14.861], [3.331, 2.867, -14.85], [-0.843, 4.568, -14.775], [-3.212, 3.208, -14.768], [-1.172, 2.374, -13.346], [1.246, 3.724, -13.323], [-2.918, 5.407, -13.324], [-7.647, 8.092, -13.083], [-0.42, 6.605, -13.242], [2.635, 1.322, -12.933], [-3.013, 8.172, -12.675], [-5.337, 6.713, -12.632], [-1.57, 2.734, -10.84], [0.003, 5.55, -10.853], [1.617, 2.756, -10.83], [-3.175, 5.534, -10.778], [-0.002, 0.004, -10.643], [-1.579, 8.255, -10.543], [-4.8, 8.299, -10.559], [0.009, 3.698, -10.172], [-3.167, 3.67, -10.162], [3.178, 3.682, -10.081], [-1.582, 6.408, -10.039], [1.576, 0.947, -9.999], [-4.755, 6.427, -9.972], [-3.19, 9.207, -9.956], [0.003, 3.685, -8.181], [-3.181, 3.669, -8.173], [3.176, 3.688, -8.122], [-1.585, 6.411, -8.084], [1.581, 0.939, -8.05], [-4.771, 6.43, -8.02], [-3.191, 9.205, -8.006], [-1.586, 2.77, -7.507], [0.021, 5.51, -7.494], [1.583, 2.782, -7.472], [-1.593, 8.259, -7.44], [-4.798, 8.28, -7.43], [-3.177, 5.492, -7.462], [4.766, 2.773, -7.444], [-4.789, 8.283, -5.477], [-3.179, 5.505, -5.503], [-1.592, 8.271, -5.485], [-1.591, 2.767, -5.537], [0.012, 5.515, -5.528], [-0.009, 0.01, -5.49], [1.588, 2.776, -5.512], [-6.381, 9.214, -4.87], [-4.776, 6.435, -4.871], [-3.187, 9.206, -4.869], [-3.185, 3.671, -4.877], [-1.586, 6.429, -4.875], [3.181, 3.692, -4.876], [-0.006, 3.682, -4.878], [-6.377, 9.204, -2.917], [-4.783, 6.443, -2.917], [-3.188, 9.204, -2.917], [-3.188, 3.682, -2.917], [-1.594, 6.443, -2.917], [3.188, 3.682, -2.917], [0.0, 3.682, -2.917], [-4.783, 8.284, -2.277], [-3.188, 5.522, -2.277], [-1.594, 8.284, -2.277], [-1.594, 2.761, -2.277], [0.0, 5.522, -2.277], [0.0, 0.0, -2.277], [1.594, 2.761, -2.277], [-4.783, 8.284, -0.32], [-3.188, 5.522, -0.32], [-1.594, 8.284, -0.32], [-1.594, 2.761, -0.32], [0.0, 5.522, -0.32], [0.0, 0.0, -0.32], [1.594, 2.761, -0.32], [-6.377, 9.204, 0.32], [-4.783, 6.443, 0.32], [-3.188, 9.204, 0.32], [-3.188, 3.682, 0.32], [-1.594, 6.443, 0.32], [3.188, 3.682, 0.32], [0.0, 3.682, 0.32], [-6.377, 9.204, 2.277], [-4.783, 6.443, 2.277], [-3.188, 9.204, 2.277], [-3.188, 3.682, 2.277], [-1.594, 6.443, 2.277], [3.188, 3.682, 2.277], [0.0, 3.682, 2.277], [-4.783, 8.284, 2.917], [-3.188, 5.522, 2.917], [-1.594, 8.284, 2.917], [-1.594, 2.761, 2.917], [0.0, 5.522, 2.917], [0.0, 0.0, 2.917], [1.594, 2.761, 2.917], [-4.783, 8.288, 4.863], [-3.192, 5.529, 4.853], [-1.595, 8.292, 4.86], [-1.593, 2.759, 4.852], [0.003, 5.527, 4.858], [0.001, 0.001, 4.863], [1.598, 2.761, 4.86], [-6.379, 9.205, 5.527], [-4.784, 6.449, 5.524], [-3.191, 9.206, 5.527], [-3.179, 3.69, 5.502], [-1.6, 6.447, 5.498], [3.191, 3.681, 5.524], [-0.001, 3.679, 5.497], [-1.608, 6.444, 7.425], [-0.011, 3.676, 7.424], [-3.162, 3.701, 7.435], [1.584, 0.925, 7.467], [-3.193, 9.199, 7.467], [3.195, 3.685, 7.465], [-4.78, 6.453, 7.466], [0.014, 5.535, 8.009], [1.583, 2.78, 8.099], [-1.587, 8.271, 8.101], [-4.8, 8.298, 8.138], [-3.189, 11.03, 8.138], [-3.194, 5.532, 8.132], [-1.593, 2.758, 8.131], [0.036, 5.547, 9.899], [1.54, 2.864, 10.017], [-1.536, 8.193, 10.02], [-4.825, 8.355, 10.081], [-3.151, 10.979, 10.081], [-3.162, 5.567, 10.095], [-1.545, 2.768, 10.094], [-1.527, 6.357, 10.696], [-0.044, 3.788, 10.694], [-3.179, 3.691, 10.682], [1.527, 1.016, 10.704], [-3.143, 9.105, 10.706], [-4.806, 6.491, 10.704], [3.214, 3.642, 10.702], [-0.86, 5.029, 12.385], [1.053, 1.728, 12.489], [-2.763, 8.344, 12.496], [-5.243, 6.708, 12.56], [3.186, 3.166, 12.558], [1.366, 6.312, 12.556], [-3.049, 5.89, 13.654], [-1.206, 2.702, 13.654], [-7.327, 7.799, 13.693], [-4.894, 9.105, 13.693], [-0.671, 7.268, 13.705], [1.175, 4.069, 13.707], [-0.927, 4.982, 15.337], [0.926, 1.788, 15.346], [-2.781, 8.21, 15.319], [-5.174, 6.829, 15.338], [3.318, 3.166, 15.366], [-3.311, 3.603, 15.38], [-4.92, 9.142, 16.687], [1.19, 4.074, 16.726], [-0.658, 7.274, 16.699], [-7.31, 7.761, 16.689], [-1.192, 2.691, 16.709], [-3.046, 5.904, 16.681], [-5.176, 6.831, 17.995], [0.918, 1.788, 18.049], [-0.917, 4.968, 18.061], [-2.789, 8.214, 17.986], [3.311, 3.172, 18.062], [-3.308, 3.588, 18.081], [-4.881, 9.082, 19.557], [1.193, 4.079, 19.741], [-0.7, 7.344, 19.55], [-7.269, 7.703, 19.575], [-1.201, 2.703, 19.752], [-3.077, 5.945, 19.55]]}, "structure_relaxed_in_r2scan": {"lattice_angstrom": [[4.783, 2.761, 0.0], [-7.971, 8.284, 0.0], [-1.956, 3.681, 35.648]], "species": ["V", "V", "V", "V", "V", "V", "Pt", "Pt", "Pt", "Pt", "Pt", "Pt", "Pt", "Pt", "Ga", "Ga", "Ga", "Ga", "Ga", "Ga", "Ga", "N", "N", "N", "N", "N", "N", "N", "Ga", "Ga", "Ga", "Ga", "Ga", "Ga", "Ga", "N", "N", "N", "N", "N", "N", "N", "Ga", "Ga", "Ga", "Ga", "Ga", "Ga", "Ga", "N", "N", "N", "N", "N", "N", "N", "Ga", "Ga", "Ga", "Ga", "Ga", "Ga", "Ga", "N", "N", "N", "N", "N", "N", "N", "Ga", "Ga", "Ga", "Ga", "Ga", "Ga", "Ga", "N", "N", "N", "N", "N", "N", "N", "Ga", "Ga", "Ga", "Ga", "Ga", "Ga", "Ga", "N", "N", "N", "N", "N", "N", "N", "Ga", "Ga", "Ga", "Ga", "Ga", "Ga", "Ga", "N", "N", "N", "N", "N", "N", "N", "Ga", "Ga", "Ga", "Ga", "Ga", "Ga", "Ga", "N", "N", "N", "N", "N", "N", "N", "Ga", "Ga", "Ga", "Ga", "Ga", "Ga", "Ga", "N", "N", "N", "N", "N", "N", "N", "V", "V", "V", "V", "V", "V", "Pt", "Pt", "Pt", "Pt", "Pt", "Pt", "Pt", "Pt", "Pt", "Pt", "Pt", "Pt", "V", "V", "V", "V", "V", "V", "Pt", "Pt", "Pt", "Pt", "Pt", "Pt", "Pt", "Pt", "Pt", "Pt", "Pt", "Pt"], "cartesian_positions_angstrom": [[-5.068, 6.276, -14.9], [-2.646, 7.628, -14.9], [0.952, 1.4, -14.876], [3.337, 2.771, -14.866], [-0.836, 4.477, -14.708], [-3.227, 3.109, -14.699], [-1.177, 2.292, -13.349], [1.269, 3.593, -13.35], [-2.918, 5.327, -13.333], [-7.624, 7.987, -13.11], [-0.457, 6.577, -13.253], [2.646, 1.23, -12.936], [-2.972, 8.102, -12.633], [-5.273, 6.641, -12.587], [-1.573, 2.756, -10.881], [-0.0, 5.576, -10.896], [1.616, 2.786, -10.869], [-3.163, 5.545, -10.79], [-0.003, 0.023, -10.697], [-1.576, 8.26, -10.514], [-4.803, 8.329, -10.563], [0.007, 3.721, -10.175], [-3.17, 3.686, -10.151], [3.184, 3.696, -10.089], [-1.58, 6.417, -10.01], [1.568, 0.972, -10.011], [-4.754, 6.452, -9.964], [-3.188, 9.226, -9.955], [0.002, 3.699, -8.204], [-3.182, 3.678, -8.186], [3.177, 3.701, -8.146], [-1.584, 6.417, -8.08], [1.577, 0.956, -8.071], [-4.771, 6.445, -8.021], [-3.192, 9.219, -8.017], [-1.584, 2.781, -7.502], [0.024, 5.519, -7.479], [1.584, 2.796, -7.47], [-1.594, 8.274, -7.429], [-4.8, 8.296, -7.423], [-3.182, 5.502, -7.448], [4.768, 2.786, -7.44], [-4.792, 8.291, -5.482], [-3.181, 5.508, -5.504], [-1.594, 8.277, -5.487], [-1.59, 2.772, -5.546], [0.014, 5.518, -5.53], [-0.01, 0.018, -5.498], [1.588, 2.783, -5.523], [-6.382, 9.221, -4.861], [-4.777, 6.442, -4.86], [-3.188, 9.212, -4.86], [-3.184, 3.675, -4.865], [-1.587, 6.435, -4.865], [3.181, 3.697, -4.867], [-0.005, 3.686, -4.867], [-6.377, 9.204, -2.917], [-4.783, 6.443, -2.917], [-3.188, 9.204, -2.917], [-3.188, 3.682, -2.917], [-1.594, 6.443, -2.917], [3.188, 3.682, -2.917], [0.0, 3.682, -2.917], [-4.783, 8.284, -2.277], [-3.188, 5.522, -2.277], [-1.594, 8.284, -2.277], [-1.594, 2.761, -2.277], [0.0, 5.522, -2.277], [0.0, 0.0, -2.277], [1.594, 2.761, -2.277], [-4.783, 8.284, -0.32], [-3.188, 5.522, -0.32], [-1.594, 8.284, -0.32], [-1.594, 2.761, -0.32], [0.0, 5.522, -0.32], [0.0, 0.0, -0.32], [1.594, 2.761, -0.32], [-6.377, 9.204, 0.32], [-4.783, 6.443, 0.32], [-3.188, 9.204, 0.32], [-3.188, 3.682, 0.32], [-1.594, 6.443, 0.32], [3.188, 3.682, 0.32], [0.0, 3.682, 0.32], [-6.377, 9.204, 2.277], [-4.783, 6.443, 2.277], [-3.188, 9.204, 2.277], [-3.188, 3.682, 2.277], [-1.594, 6.443, 2.277], [3.188, 3.682, 2.277], [0.0, 3.682, 2.277], [-4.783, 8.284, 2.917], [-3.188, 5.522, 2.917], [-1.594, 8.284, 2.917], [-1.594, 2.761, 2.917], [0.0, 5.522, 2.917], [0.0, 0.0, 2.917], [1.594, 2.761, 2.917], [-4.781, 8.29, 4.872], [-3.188, 5.531, 4.861], [-1.592, 8.292, 4.869], [-1.588, 2.76, 4.861], [0.006, 5.528, 4.867], [0.004, 0.001, 4.872], [1.601, 2.762, 4.869], [-6.376, 9.208, 5.523], [-4.78, 6.452, 5.517], [-3.186, 9.206, 5.523], [-3.175, 3.691, 5.494], [-1.594, 6.449, 5.494], [3.195, 3.683, 5.517], [0.004, 3.681, 5.494], [-1.598, 6.447, 7.437], [-0.001, 3.681, 7.437], [-3.157, 3.703, 7.44], [1.591, 0.93, 7.48], [-3.185, 9.203, 7.479], [3.202, 3.686, 7.473], [-4.774, 6.458, 7.472], [0.023, 5.54, 8.004], [1.593, 2.785, 8.096], [-1.577, 8.277, 8.093], [-4.79, 8.302, 8.132], [-3.18, 11.035, 8.133], [-3.186, 5.535, 8.113], [-1.584, 2.762, 8.114], [0.036, 5.552, 9.916], [1.54, 2.869, 10.037], [-1.533, 8.193, 10.033], [-4.829, 8.366, 10.098], [-3.146, 10.97, 10.098], [-3.164, 5.57, 10.096], [-1.545, 2.764, 10.096], [-1.53, 6.358, 10.68], [-0.049, 3.792, 10.682], [-3.173, 3.694, 10.67], [1.522, 1.032, 10.704], [-3.132, 9.095, 10.702], [-4.802, 6.498, 10.701], [3.221, 3.644, 10.704], [-0.888, 4.999, 12.399], [1.035, 1.697, 12.524], [-2.79, 8.322, 12.519], [-5.23, 6.685, 12.569], [3.183, 3.185, 12.574], [1.348, 6.295, 12.547], [-3.066, 5.869, 13.664], [-1.23, 2.69, 13.674], [-7.34, 7.766, 13.699], [-4.914, 9.093, 13.699], [-0.685, 7.243, 13.706], [1.151, 4.061, 13.72], [-0.956, 4.972, 15.317], [0.907, 1.766, 15.314], [-2.795, 8.184, 15.288], [-5.19, 6.809, 15.3], [3.3, 3.142, 15.324], [-3.339, 3.592, 15.339], [-4.937, 9.123, 16.673], [1.178, 4.055, 16.696], [-0.672, 7.263, 16.699], [-7.333, 7.747, 16.676], [-1.214, 2.673, 16.682], [-3.068, 5.883, 16.688], [-5.205, 6.823, 17.973], [0.904, 1.769, 18.032], [-0.932, 4.943, 18.042], [-2.812, 8.209, 17.964], [3.298, 3.149, 18.043], [-3.32, 3.564, 18.059], [-4.903, 9.057, 19.54], [1.174, 4.062, 19.698], [-0.705, 7.321, 19.511], [-7.289, 7.674, 19.568], [-1.215, 2.674, 19.708], [-3.098, 5.949, 19.513]]}}, {"contact_face": "(001)", "contact_strains_percent": [5.0, 1.5], "area_angstrom2": 44.0, "formula": "Ga45N45Pt30V16", "electron_barrier_eV": 0.66, "hole_barrier_eV": 2.49, "interface_energy_J_per_m2": 1.6, "rough_electron_barrier_at_the_opposite_face_eV": 1.61, "k_mesh": [6, 4, 1], "largest_force_eV_per_angstrom": 0.1, "relaxation_settled": true, "thickest_mixed_layer_angstrom": 0.0, "contact_atoms": 46, "contact_atoms_over_3.6_angstrom_from_the_semiconductors": 32, "structure_from_the_learned_potential": {"lattice_angstrom": [[4.783, 2.761, 0.0], [-6.377, 5.523, 0.0], [0.972, 0.932, 39.416]], "species": ["V", "V", "V", "V", "Pt", "Pt", "Pt", "Pt", "Pt", "Pt", "Ga", "Ga", "Ga", "Ga", "Ga", "N", "N", "N", "N", "N", "Ga", "Ga", "Ga", "Ga", "Ga", "N", "N", "N", "N", "N", "Ga", "Ga", "Ga", "Ga", "Ga", "N", "N", "N", "N", "N", "Ga", "Ga", "Ga", "Ga", "Ga", "N", "N", "N", "N", "N", "Ga", "Ga", "Ga", "Ga", "Ga", "N", "N", "N", "N", "N", "Ga", "Ga", "Ga", "Ga", "Ga", "N", "N", "N", "N", "N", "Ga", "Ga", "Ga", "Ga", "Ga", "N", "N", "N", "N", "N", "Ga", "Ga", "Ga", "Ga", "Ga", "N", "N", "N", "N", "N", "Ga", "Ga", "Ga", "Ga", "Ga", "N", "N", "N", "N", "N", "V", "V", "V", "V", "Pt", "Pt", "Pt", "Pt", "Pt", "Pt", "Pt", "Pt", "V", "V", "V", "V", "Pt", "Pt", "Pt", "Pt", "Pt", "Pt", "Pt", "Pt", "V", "V", "V", "V", "Pt", "Pt", "Pt", "Pt", "Pt", "Pt", "Pt", "Pt"], "cartesian_positions_angstrom": [[-1.237, 5.809, -14.996], [-3.618, 4.398, -14.994], [0.692, 2.293, -14.903], [3.055, 3.657, -14.892], [0.148, 0.367, -13.271], [-1.236, 2.768, -13.261], [2.536, 1.769, -13.161], [1.172, 4.135, -13.147], [-2.378, 5.046, -12.914], [-0.041, 6.519, -12.903], [1.617, 2.772, -10.845], [-0.009, 0.017, -10.778], [-1.58, 2.737, -10.771], [0.015, 5.474, -10.617], [-3.22, 5.549, -10.603], [1.57, 0.944, -10.059], [0.012, 3.643, -10.059], [-1.586, 6.457, -10.042], [3.181, 3.672, -10.069], [-3.169, 3.673, -10.036], [3.181, 3.673, -8.121], [0.004, 3.659, -8.095], [1.579, 0.931, -8.095], [-1.591, 6.453, -8.072], [-3.175, 3.672, -8.07], [-3.195, 5.524, -7.471], [0.0, 5.51, -7.469], [-0.006, 0.006, -7.46], [-1.589, 2.747, -7.459], [1.597, 2.76, -7.457], [-3.191, 5.523, -5.506], [-1.591, 2.756, -5.503], [-0.0, 5.518, -5.505], [-0.002, 0.003, -5.504], [1.598, 2.762, -5.503], [-4.784, 6.443, -4.872], [-3.188, 3.679, -4.876], [-1.595, 6.442, -4.876], [3.188, 3.68, -4.868], [0.001, 3.678, -4.872], [-4.783, 6.443, -2.917], [-3.188, 3.682, -2.917], [-1.594, 6.443, -2.917], [3.188, 3.682, -2.917], [0.0, 3.682, -2.917], [-3.188, 5.522, -2.277], [-1.594, 2.761, -2.277], [0.0, 5.522, -2.277], [0.0, 0.0, -2.277], [1.594, 2.761, -2.277], [-3.188, 5.522, -0.32], [-1.594, 2.761, -0.32], [0.0, 5.522, -0.32], [0.0, 0.0, -0.32], [1.594, 2.761, -0.32], [-4.783, 6.443, 0.32], [-3.188, 3.682, 0.32], [-1.594, 6.443, 0.32], [3.188, 3.682, 0.32], [0.0, 3.682, 0.32], [-4.783, 6.443, 2.277], [-3.188, 3.682, 2.277], [-1.594, 6.443, 2.277], [3.188, 3.682, 2.277], [0.0, 3.682, 2.277], [-3.188, 5.522, 2.917], [-1.594, 2.761, 2.917], [0.0, 5.522, 2.917], [0.0, 0.0, 2.917], [1.594, 2.761, 2.917], [-3.187, 5.52, 4.856], [-1.594, 2.77, 4.863], [0.005, 5.522, 4.862], [0.002, 0.003, 4.864], [1.591, 2.768, 4.855], [-4.773, 6.451, 5.503], [-3.189, 3.683, 5.53], [-1.594, 6.438, 5.503], [3.182, 3.687, 5.502], [-0.0, 3.684, 5.529], [3.169, 3.686, 7.433], [-1.6, 6.429, 7.435], [1.622, 0.942, 7.438], [-0.0, 3.687, 7.475], [-3.192, 3.684, 7.476], [-6.363, 5.535, 7.996], [-1.592, 2.749, 8.119], [-0.014, 5.535, 8.13], [-3.19, 5.518, 8.136], [1.586, 2.769, 8.14], [0.029, 0.024, 9.883], [-1.544, 2.667, 10.049], [-0.061, 5.613, 10.07], [-3.145, 5.516, 10.103], [1.608, 2.809, 10.112], [-1.651, 6.563, 10.686], [3.259, 3.583, 10.686], [-3.151, 3.622, 10.7], [-4.779, 6.445, 10.696], [-0.034, 3.748, 10.713], [-2.436, 7.768, 12.382], [-2.867, 3.033, 12.512], [-0.567, 4.129, 12.527], [-5.053, 6.258, 12.562], [-2.715, 5.348, 13.592], [-0.297, 6.66, 13.589], [1.68, 3.233, 13.597], [-0.725, 1.852, 13.607], [-2.468, 7.741, 15.098], [-2.892, 2.906, 15.168], [-0.497, 4.285, 15.167], [-4.857, 6.364, 15.185], [1.695, 3.247, 16.48], [-0.302, 6.693, 16.492], [-0.703, 1.864, 16.505], [-2.691, 5.32, 16.496], [-4.889, 6.357, 17.836], [-0.495, 4.274, 17.83], [-2.495, 7.738, 17.787], [-2.888, 2.897, 17.83], [1.698, 3.244, 19.22], [-0.306, 6.7, 19.197], [-0.699, 1.861, 19.224], [-2.692, 5.322, 19.197], [-2.892, 2.899, 20.538], [-4.886, 6.356, 20.533], [-0.497, 4.276, 20.534], [-2.495, 7.734, 20.536], [1.694, 3.249, 21.901], [-0.307, 6.694, 21.862], [-0.7, 1.867, 21.904], [-2.696, 5.311, 21.862], [-2.902, 2.912, 23.385], [-4.88, 6.348, 23.368], [-0.503, 4.29, 23.379], [-2.49, 7.719, 23.377]]}, "structure_relaxed_in_r2scan": {"lattice_angstrom": [[4.783, 2.761, 0.0], [-6.377, 5.523, 0.0], [1.367, 0.608, 39.379]], "species": ["V", "V", "V", "V", "Pt", "Pt", "Pt", "Pt", "Pt", "Pt", "Ga", "Ga", "Ga", "Ga", "Ga", "N", "N", "N", "N", "N", "Ga", "Ga", "Ga", "Ga", "Ga", "N", "N", "N", "N", "N", "Ga", "Ga", "Ga", "Ga", "Ga", "N", "N", "N", "N", "N", "Ga", "Ga", "Ga", "Ga", "Ga", "N", "N", "N", "N", "N", "Ga", "Ga", "Ga", "Ga", "Ga", "N", "N", "N", "N", "N", "Ga", "Ga", "Ga", "Ga", "Ga", "N", "N", "N", "N", "N", "Ga", "Ga", "Ga", "Ga", "Ga", "N", "N", "N", "N", "N", "Ga", "Ga", "Ga", "Ga", "Ga", "N", "N", "N", "N", "N", "Ga", "Ga", "Ga", "Ga", "Ga", "N", "N", "N", "N", "N", "V", "V", "V", "V", "Pt", "Pt", "Pt", "Pt", "Pt", "Pt", "Pt", "Pt", "V", "V", "V", "V", "Pt", "Pt", "Pt", "Pt", "Pt", "Pt", "Pt", "Pt", "V", "V", "V", "V", "Pt", "Pt", "Pt", "Pt", "Pt", "Pt", "Pt", "Pt"], "cartesian_positions_angstrom": [[-1.811, 6.24, -14.93], [-4.2, 4.869, -14.951], [0.406, 2.494, -14.94], [2.748, 3.86, -14.921], [0.066, 0.217, -13.395], [-1.299, 2.631, -13.114], [2.466, 1.61, -13.46], [1.142, 3.929, -12.966], [-2.588, 4.786, -13.019], [-0.161, 6.116, -13.092], [1.609, 2.769, -10.77], [0.003, -0.006, -10.851], [-1.587, 2.739, -10.649], [-0.003, 5.524, -10.658], [-3.182, 5.53, -10.722], [1.59, 0.923, -10.115], [0.006, 3.676, -10.02], [-1.603, 6.467, -10.049], [3.206, 3.649, -10.057], [-3.183, 3.679, -10.014], [3.196, 3.665, -8.113], [0.008, 3.677, -8.077], [1.589, 0.921, -8.142], [-1.599, 6.455, -8.106], [-3.186, 3.685, -8.073], [-3.194, 5.533, -7.462], [-0.007, 5.524, -7.451], [0.01, 0.005, -7.458], [-1.592, 2.749, -7.453], [1.602, 2.751, -7.459], [-3.191, 5.528, -5.513], [-1.594, 2.756, -5.506], [-0.004, 5.524, -5.505], [0.005, 0.003, -5.512], [1.598, 2.756, -5.512], [-4.782, 6.443, -4.862], [-3.188, 3.684, -4.867], [-1.597, 6.445, -4.865], [3.189, 3.678, -4.864], [0.002, 3.68, -4.866], [-4.783, 6.443, -2.917], [-3.188, 3.682, -2.917], [-1.594, 6.443, -2.917], [3.188, 3.682, -2.917], [0.0, 3.682, -2.917], [-3.188, 5.522, -2.277], [-1.594, 2.761, -2.277], [0.0, 5.522, -2.277], [0.0, 0.0, -2.277], [1.594, 2.761, -2.277], [-3.188, 5.522, -0.32], [-1.594, 2.761, -0.32], [0.0, 5.522, -0.32], [0.0, 0.0, -0.32], [1.594, 2.761, -0.32], [-4.783, 6.443, 0.32], [-3.188, 3.682, 0.32], [-1.594, 6.443, 0.32], [3.188, 3.682, 0.32], [0.0, 3.682, 0.32], [-4.783, 6.443, 2.277], [-3.188, 3.682, 2.277], [-1.594, 6.443, 2.277], [3.188, 3.682, 2.277], [0.0, 3.682, 2.277], [-3.188, 5.522, 2.917], [-1.594, 2.761, 2.917], [0.0, 5.522, 2.917], [0.0, 0.0, 2.917], [1.594, 2.761, 2.917], [-3.185, 5.517, 4.862], [-1.594, 2.766, 4.868], [0.004, 5.52, 4.868], [0.002, 0.001, 4.87], [1.591, 2.766, 4.861], [-4.771, 6.45, 5.494], [-3.188, 3.68, 5.526], [-1.593, 6.437, 5.501], [3.183, 3.686, 5.501], [-0.002, 3.683, 5.525], [3.174, 3.685, 7.444], [-1.597, 6.429, 7.444], [1.623, 0.936, 7.438], [-0.001, 3.684, 7.482], [-3.188, 3.679, 7.483], [-6.358, 5.533, 7.993], [-1.589, 2.749, 8.127], [-0.008, 5.532, 8.129], [-3.187, 5.516, 8.121], [1.588, 2.765, 8.122], [0.022, 0.011, 9.896], [-1.55, 2.651, 10.08], [-0.073, 5.612, 10.083], [-3.151, 5.509, 10.103], [1.601, 2.795, 10.104], [-1.663, 6.555, 10.678], [3.249, 3.564, 10.679], [-3.154, 3.619, 10.705], [-4.785, 6.437, 10.683], [-0.033, 3.738, 10.708], [-2.506, 7.767, 12.394], [-3.009, 3.021, 12.53], [-0.491, 4.154, 12.534], [-5.063, 6.273, 12.557], [-2.749, 5.332, 13.605], [-0.355, 6.687, 13.611], [1.643, 3.223, 13.607], [-0.767, 1.863, 13.613], [-2.525, 7.743, 15.067], [-2.932, 2.902, 15.136], [-0.542, 4.291, 15.137], [-4.911, 6.362, 15.138], [1.656, 3.253, 16.463], [-0.338, 6.696, 16.468], [-0.741, 1.872, 16.469], [-2.732, 5.325, 16.463], [-4.925, 6.357, 17.796], [-0.535, 4.284, 17.816], [-2.531, 7.738, 17.749], [-2.93, 2.909, 17.815], [1.667, 3.237, 19.178], [-0.351, 6.715, 19.179], [-0.732, 1.855, 19.181], [-2.738, 5.34, 19.177], [-2.931, 2.907, 20.504], [-4.93, 6.356, 20.494], [-0.538, 4.282, 20.502], [-2.524, 7.741, 20.491], [1.597, 3.341, 21.861], [-0.284, 6.612, 21.862], [-0.788, 1.966, 21.865], [-2.681, 5.226, 21.857], [-2.923, 2.901, 23.509], [-4.927, 6.357, 23.167], [-0.543, 4.298, 23.516], [-2.532, 7.735, 23.114]]}}], "notes_on_the_results": {"notes": ["the search could add or remove atoms at the chemical potentials given, as if from a reservoir, and the interface energy includes what that gained; had the two crystals been their only source, with pure elements left over, the same cells would give 1.86 J/m², or less if those elements reacted in turn"]}, "run_times": ["structure search with the learned potential PET-MAD, 7 runs (130 to 188 atoms): 741 to 1,018 s each on 16 vCPUs (AMD EPYC, Intel Xeon).", "r²SCAN relaxation in our DFT code, 2 runs (136 to 176 atoms): 462 to 632 s each on 16 vCPUs (AMD EPYC).", "r²SCAN single point in our DFT code (176 atoms): 569 s on 16 vCPUs (AMD EPYC).", "r²SCAN single point in our DFT code (136 atoms): 194 s on 16 vCPUs (AMD EPYC)."]}